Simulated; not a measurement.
{"formula": "RaGdCuS3", "space_group": "Cmcm", "property": "Mössbauer parameters", "of": {"nucleus": "155Gd"}, "method": {"name": "r²SCAN", "program": "dft", "known_error": "In our tests its isomer shifts missed 17 measured ones by 0.02 mm/s on average, of a range of 0.7."}, "notes": ["The parameters are for atoms at rest. Velocities are for the γ ray of 86.5 keV. The coupling is eQVzz, for the ground level's tabulated quadrupole moment Q of +1270 mb (Stone, IAEA, INDC(NDS)-0833, 2021).", "The isomer shift is against a source in SmPd₃, from the density at the nucleus by a straight line that is fitted to the measured shifts of 17 sites. Thirteen of those sites are in closely related silicides, and none is in an oxide. In our tests on three metals, Vzz was 0.4 to 1.6 times the measured one.", "Spin–orbit coupling is left out, which can move the gradients at and beside Gd. In our tests it moved some heavy elements' by next to nothing, and Bi's in Bi₂Se₃ by over half.", "The gradients are those of the magnetic state, whose order, uneven filling of the orbitals or slight distortion can give a site a gradient or an asymmetry that the structure's symmetry forbids.", "The remaining notes are on the crystal's structure and ground state.", "Rough estimates, from structures that learned potentials relaxed, put some other structures of this formula higher, and DFT didn't calculate them.", "Nearly all the compounds of Ra from which the hull is built are copies of like elements' compounds, so a missing competing phase is likelier than usual.", "The gap in r²SCAN is typically 20 to 30% too narrow, by our tests.", "r²SCAN can choose the wrong magnetic order, or give one to a crystal that really has none."], "structure": {"cell": {"a": 4.072, "b": 13.861, "c": 10.363}, "sites": [["Ra", "4c", 0, 0.2576, 0.25], ["Gd", "4a", 0, 0, 0], ["Cu", "4c", 0, 0.5339, 0.25], ["S", "4c", 0, 0.9389, 0.25], ["S", "8f", 0, 0.3709, 0.5643]], "relaxed_in": "r²SCAN", "starting_structure": "a guess, made by putting other elements into another crystal's structure, with its cell estimated from like compounds, by learned potentials and a fit to DFT's volumes"}, "values": {"sites": {"Gd": {"isomer_shift_mm_per_s": 0.54, "quadrupole_coupling_mm_per_s": 1.91, "Vzz_1e21_V_per_m2": 4.34, "asymmetry": 0.29, "Vzz_axis": "at 83° to its shortest bond (to S)"}}}, "ground_state": {"method": "r²SCAN", "program": "dft", "energy_above_hull_meV_per_atom": 0, "magnetic_order": "antiferromagnetic"}, "notes_on_the_results": {"notes": ["No hyperfine field is given, since in our tests at Eu and Gd its contact part was 3 to 8 times the whole measured field."]}, "run_times": {"this_property": ["r²SCAN single point with electric field gradients (24 atoms, 72 k-points, spin-polarised): 3.5 min on 16 vCPUs (Intel Xeon)."]}}